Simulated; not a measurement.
{"formula": "La3SbO3", "space_group": "C2/m", "property": "point defect", "of": {"defect": "O vacancy", "site": ["O", "4i", 0.3104, 0, 0.589]}, "method": {"name": "HSE06 supercell at one k-point, with the atoms held where r²SCAN left them after a search in PBEsol, and corrected for its size", "program": "VASP 6.6.1, with our DFT code for the band gap and the permittivities, and pydefect 0.10.1 for the correction", "known_error": "Seven anion vacancies' levels were 0.5 eV from measured ones on average."}, "notes": ["Each charge's spin was chosen at a k-point that splits degenerate levels, and in PBEsol unless another came close there, so a higher one may be the true one."], "caution": "Some of these results are doubtful; see the notes after them.", "structure": {"cell": {"a": 13.893, "b": 4.123, "c": 12.379, "beta": 118.66}, "sites": [["La", "4i", 0.1192, 0, 0.4442], ["La", "4i", 0.1279, 0, 0.8989], ["La", "4i", 0.3462, 0, 0.7933], ["Sb", "4i", 0.377, 0, 0.317], ["O", "4i", 0.064, 0, 0.2024], ["O", "4i", 0.3104, 0, 0.589], ["O", "4i", 0.3392, 0, 0.9883]], "relaxed_in": "r²SCAN", "starting_structure": "a measured one from the Crystallography Open Database"}, "values": {"host_band_gap_eV": 1.3, "stable_charges": [1, 0, -1, -2], "transition_levels": [{"charges": "+1/0", "above_valence_band_eV": 0.68, "below_conduction_band_eV": 0.62}, {"charges": "0/-1", "above_valence_band_eV": 0.76, "below_conduction_band_eV": 0.54}, {"charges": "-1/-2", "above_valence_band_eV": 1.14, "below_conduction_band_eV": 0.16}]}, "ground_state": {"method": "r²SCAN", "program": "our DFT code", "energy_above_hull_meV_per_atom": 0, "magnetic_order": "none"}, "notes_on_the_results": {"notes": ["Charges from +2 to −2 were calculated, in a supercell of 70 atoms whose images lie 12.4 Å apart. There, at one mean-value k-point, away from Γ, VASP relaxed 16 defect structures with PBEsol, and then, with r²SCAN, the best at each charge that the defect held. A relaxation stops, often at its first step in the second functional, once it is predicted to gain under 4 meV more in the first or 8 meV in the second, and that gain is counted. One that runs out of steps may have up to 50 meV left. The size correction (after Kumagai and Oba) uses a static permittivity of 23 to 31 by axis. Of three sites it is on the one that is lowest at a charge of +2, by 0.07 and 0.12 eV in PBEsol. Its other charges were started only there, and on another site its levels may differ.", "VASP then ran HSE06 on five of the defect's structures and on the perfect cell, with the atoms held. Those are the states that were stable in r²SCAN or might become so, and the hybrid hasn't tested any other charge. The valence-band top is the perfect cell's highest level, moved by r²SCAN's step from its k-point to the true top, and the gap of 1.3 eV is HSE06's by our DFT code. These values leave out spin–orbit coupling, which narrows the ground state's gap by 0.03 eV.", "As the Fermi level rises through the gap, the defect's charge goes from +1 to 0, then −1, then −2. (+1/0) lies 0.68 eV above the valence-band top and 0.62 eV below the conduction-band bottom. (0/−1) lies 0.76 eV above the valence-band top and 0.54 eV below the conduction-band bottom. (−1/−2) lies 1.14 eV above the valence-band top and 0.16 eV below the conduction-band bottom.", "Counting from the valence-band top, the study from r²SCAN's energies, in the same gap, has (+1/0) at 0.57 eV; (0/−1) at 0.65 eV; (−1/−2) at 1.14 eV.", "At a charge of +1, with one unpaired electron and 88% of the atoms' spin on four La, its 4 nearest La (at first 2.33 to 2.40 Å away) move about 0.1 Å outwards. At a charge of 0, with two unpaired electrons and 70% of the atoms' spin on six La, its 4 nearest La (at first 2.33 to 2.40 Å away) move about 0.15 Å outwards. At a charge of −1, with three unpaired electrons and 41% of the atoms' spin on four La, its 4 nearest La (at first 2.33 to 2.40 Å away) move about 0.15 Å outwards. At a charge of −2, its 4 nearest La (at first 2.33 to 2.40 Å away) move about 0.1 Å outwards.", "Much of the conduction-band bottom lies on La, whose 4f levels r²SCAN misplaces, so the defect's levels are less sure than usual. That near the conduction-band bottom, and at so high a charge, (−1/−2) may not lie in the gap at all, given the error of the correction for the cell's size.", "The charge 0 is stable by only 0.04 eV, which is within this method's error, so it may not be stable at all. In the study in r²SCAN, the last electron at a charge of −2 is bound hardly more deeply, if at all, than one that traps itself in the perfect crystal, which gains perhaps 0.42 eV with its self-interaction avoided. So it may belong or pass to the host, and that charge may not be stable.", "The remaining notes are on the crystal's structure and ground state.", "At its size, the gap in r²SCAN is typically 20 to 40% too narrow, by our tests, and can be under half the real one."]}, "run_times": {"this_property": ["Our DFT code, HSE06 single point with band energies (14 atoms, 54 k-points, bands at 4 k-points): 6.5 min on 16 vCPUs (AMD EPYC).", "Our DFT code, r²SCAN single point with band energies (14 atoms, 100 k-points, bands at 4 k-points): 23 s on 4 vCPUs (AMD EPYC).", "Our DFT code, r²SCAN DFPT Γ-point phonons, permittivity and Born charges with their ground state (14 atoms, 80 k-points, 405-point k-mesh for the density and further k-points of its own for the field's response): 3.0 min on 16 vCPUs (AMD EPYC).", "pydefect, finite-size charge corrections, 21 runs: 2 to 3 s each on 4 vCPUs, summing to 52 s.", "Its runs, timed or not, include those on the perfect crystal, and the semilocal search for the defect's structures."]}}